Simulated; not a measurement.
{"formula": "LiCuGa2S4", "space_group": "I-4", "property": "band gap", "method": {"name": "HSE06, without phonons or spin–orbit coupling, but for the values that name the coupling", "program": "dft", "known_error": "In our tests on 80 compounds of Cu or Ag, HSE06 missed the measured gap by 0.35 eV on average, and was usually too narrow."}, "values": {"band_gap_eV": 2.95, "gap_type": "direct", "valence_top_at": "Γ", "conduction_bottom_at": "Γ", "least_direct_gap_eV": 2.95, "band_gap_with_spin_orbit_eV": 2.94}, "structure": {"cell": {"a": 5.41, "c": 10.468}, "sites": [["Li", "2a", 0, 0, 0], ["Cu", "2c", 0, 0.5, 0.25], ["Ga", "2b", 0, 0, 0.5], ["Ga", "2d", 0, 0.5, 0.75], ["S", "8g", 0.2407, 0.2436, 0.6278]], "relaxed_in": "r²SCAN", "starting_structure": "a calculated one, made by putting other elements into a structure from the Materials Project or the Crystallography Open Database and relaxing it with the learned potential PET-OMat"}, "ground_state": {"method": "r²SCAN", "program": "dft", "energy_above_hull_meV_per_atom": 4, "band_gap_eV": 2.06, "magnetic_order": "none"}, "notes_on_the_results": {"notes": ["The gap with spin–orbit coupling is HSE06's, less the 0.01 eV that the coupling takes from the gap in r²SCAN on this structure."]}, "run_times": {"this_property": ["HSE06 single point with band energies (8 atoms, 75 k-points, bands at 4 k-points): 35 s on 16 vCPUs (Intel Xeon).", "r²SCAN+SOC single point with band energies (8 atoms, 75 k-points, with a search for the band edges over many further k-points): 61 s on 16 vCPUs (Intel Xeon).", "Together these used 26 vCPU-minutes.", "Of these, the runs added for a study of the band edges with spin–orbit coupling (methods run: r²SCAN+SOC) used 16 vCPU-minutes.", "A calculation may also rest on runs that weren't added for it."]}}